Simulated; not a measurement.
{"formula": "ZrTi2Co9", "space_group": "R-3m", "property": "Bader charges", "method": {"name": "r²SCAN, with Bader's analysis of the density", "program": "our DFT code", "known_error": "In our tests on over 100 crystals, our DFT code's and VASP's mean charges of an element differed by 0.01 e in the median, and by about 0.3 e at most, in perchlorates, where our DFT code's match a calculation with all the electrons."}, "notes": ["Sites are numbered by element in the order of the structure's list, and are given only where an element's atoms differ by 0.05 e or more.", "A Bader charge is not an oxidation state: in a salt it's usually smaller, and in an alloy it also counts how the atoms share the space.", "Our own script averages the atoms' charges, and gives any maximum of the density on a bond between two like atoms of a non-metal or metalloid to those atoms.", "Electrons between the atoms, as in an electride, count as an atom's unless the density has a maximum there.", "The remaining notes are on the crystal's structure and ground state.", "r²SCAN puts the magnetic metals Cr, Fe and Co too low in energy beside many of their compounds, so one that has been made can seem unstable, most of all where that element is among its competing phases.", "r²SCAN can give a metal moments that are too large, or that the real one lacks, and can choose the wrong order."], "caution": "The crystal's structure or ground state is in some doubt; see the notes after the results.", "structure": {"cell": {"a": 4.754, "c": 23.136}, "sites": [["Zr", "3a", 0, 0, 0], ["Ti", "6c", 0, 0, 0.1419], ["Co", "3b", 0, 0, 0.5], ["Co", "6c", 0, 0, 0.3353], ["Co", "18h", 0.1634, 0.8366, 0.2478]], "relaxed_in": "r²SCAN", "starting_structure": "a calculated one from the Alexandria database"}, "values": {"mean_charges_e": {"Zr": 1.62, "Ti": 1.36, "Co": -0.48}, "charges_of_unlike_sites_e": {"Co1": -0.55, "Co2": -0.38, "Co3": -0.5}, "mean_basin_volumes_Å3": {"Zr": 13.6, "Ti": 10.4, "Co": 12.9}}, "ground_state": {"method": "r²SCAN", "program": "our DFT code", "energy_above_hull_meV_per_atom": 50, "magnetic_order": "ferrimagnetic"}, "notes_on_the_results": {"notes": ["The remaining notes are on the crystal's structure and ground state.", "Learned potentials relaxed some other structures of this formula and put them higher, and DFT didn't calculate them, so one may still be lower."]}, "run_times": {"this_property": ["Our DFT code, r²SCAN single point with Bader charges (12 atoms, 784 k-points, spin-polarised): 49 s on 16 vCPUs (AMD EPYC)."]}}